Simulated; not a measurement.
{"formula": "C", "space_group": "P6/mmm", "property": "band gap", "method": {"name": "HSE06, without phonons or spin–orbit coupling", "program": "dft", "known_error": "In our tests HSE06 closed several narrow gaps, of up to 0.3 eV, and an optical one of 0.75 eV. A zero can also be false where the real crystal has a lower symmetry."}, "caution": "The crystal's structure or ground state is in some doubt; see the notes after the results.", "structure": {"cell": {"a": 2.455, "c": 3.548}, "sites": [["C", "2c", "1/3", "2/3", 0]], "relaxed_in": "r²SCAN+rVV10", "starting_structure": "a calculated one from the Alexandria database"}, "values": {"band_gap_eV": 0.0}, "measured": ["Measured on C (phase not stated): band gap 5.2 eV.", "Measured on C (phase not stated): band gap 5.33 eV (insulating carbon (diamond)).", "Measured on C (diamond): band gap 5.5 eV (indirect, CVD diamond, EELS)."], "ground_state": {"method": "r²SCAN+rVV10", "program": "dft", "energy_above_hull_meV_per_atom": 12, "band_gap_eV": 0.0, "magnetic_order": "none"}, "notes_on_the_results": {"notes": ["The remaining notes are on the crystal's structure and ground state.", "The crystal's relaxation moved far from the starting structure.", "Another structure of this formula, a measured one (COD 1200018) in space group R-3m, lies 11 meV per atom below the crystal."]}, "run_times": {"this_property": ["HSE06 single point with band energies (2 atoms, 968 k-points, bands at 3 k-points): 6 s on 16 vCPUs (AMD EPYC)."]}}